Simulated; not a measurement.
{"formula": "SrHfN2", "space_group": "R-3m", "property": "point defect", "of": {"defect": "Al on Hf's site"}, "method": {"name": "HSE06 supercell at one k-point, with the atoms held where r²SCAN left them after a search in PBEsol, and corrected for its size", "program": "VASP 6.6.1, with our DFT code for the band gap and the permittivities, and pydefect 0.10.1 for the correction", "known_error": "Only two deep acceptors' levels were checked, which were 0.06 and 0.13 eV deeper than measured."}, "notes": ["Charges from +3 to −1 were calculated, in a supercell of 64 atoms whose images lie 9.7 Å apart. There, at one mean-value k-point, away from Γ, VASP relaxed 17 defect structures with PBEsol, and then, with r²SCAN, the best at each charge that the defect held. A relaxation stops, often at its first step in the second functional, once it is predicted to gain under 4 meV more in the first or 8 meV in the second, and that gain is counted. One that runs out of steps may have up to 50 meV left. The size correction (after Kumagai and Oba) uses a static permittivity of 39 to 143 by axis.", "This Al has no valence electron left to give once the defect's charge is −1, so at +3 the further holes are on the host's atoms. Only the nearest neighbours are listed, so longer bonds may be left out.", "The remaining notes are on the crystal's structure and ground state.", "A real form can lie above another if it is made at high pressure or temperature. DFT can also misrank two forms, as r²SCAN puts rutile above anatase, and hcp Co above bcc."], "caution": "Some of these results are doubtful; see the notes after them.", "structure": {"cell": {"a": 3.341, "c": 17.712}, "sites": [["Sr", "3a", 0, 0, 0], ["Hf", "3b", 0, 0, 0.5], ["N", "6c", 0, 0, 0.2328]], "relaxed_in": "r²SCAN", "starting_structure": "a calculated one from the Materials Project"}, "values": {"host_band_gap_eV": 1.19}, "ground_state": {"method": "r²SCAN", "program": "our DFT code", "energy_above_hull_meV_per_atom": 17, "magnetic_order": "none"}, "notes_on_the_results": {"notes": ["VASP then ran HSE06 on five of the defect's structures and on the perfect cell, with the atoms held. Those are the states that were stable in r²SCAN or might become so, and the hybrid hasn't tested any other charge. The valence-band top is the perfect cell's highest level, moved by r²SCAN's step from its k-point to the true top, and the gap of 1.2 eV is HSE06's by our DFT code. These values leave out spin–orbit coupling, which narrows the ground state's gap by 0.04 eV.", "As the Fermi level rises through the gap, the defect's charge seems to go from +3 to −1. (+3/−1) isn't settled: at a charge of +1, a further electron may well be held like the one before it, but this method can't show by how much. The charge of −1 may not be stable at all, since the state at a charge of +1 may lie lower.", "Counting from the valence-band top, the study from r²SCAN's energies, in the same gap, has (+3/−1) at 0.42 eV.", "At a charge of −1, it has 3 N at 2.01 to 2.05 Å, where Hf had 6 N at 2.26 Å (of which 3 N are now 2.50 to 2.62 Å away), and lies 0.3 Å off the site. At a charge of +3, it has 4 N at 1.89 to 1.96 Å, where Hf had 6 N at 2.26 Å (of which 2 N are now 2.82 Å away), and lies 0.6 Å off the site, and one N atom has moved 1.9 Å off its site, and two N have formed a bond of 1.31 Å.", "At a charge of +3, HSE06 leaves a force of 1.7 eV/Å, net of any in the perfect cell, on an atom, so that state might gain up to some tenths of an eV by relaxing.", "These further numbers aren't settled. By HSE06's own states, at +3, +2, +1, 0 and −1, (+3/−1) lies 0.49 eV above the valence-band top, and (+2/+1) lies 0.00 eV inside the conduction band.", "The remaining notes are on the crystal's structure and ground state.", "The crystal lies 17 meV per atom above another structure of this formula, one from the Materials Project in space group P4/nmm.", "At its size, the gap in r²SCAN is typically 20 to 40% too narrow, by our tests, and can be under half the real one."]}, "run_times": {"this_property": ["Our DFT code, r²SCAN single point (4 atoms, 196 k-points): 7 s on 4 vCPUs (Intel Xeon).", "Our DFT code, HSE06 single point (4 atoms, 256 k-points): 21 s on 16 vCPUs (AMD EPYC).", "Our DFT code, r²SCAN single point with band energies (4 atoms, 432 k-points, bands at 4 k-points): 10 s on 4 vCPUs (Intel Xeon).", "Our DFT code, r²SCAN DFPT Γ-point phonons, permittivity and Born charges with their ground state (4 atoms, 400 k-points, 1,350-point k-mesh for the density and further k-points of its own for the field's response): 3.5 min on 4 vCPUs (AMD EPYC).", "pydefect, finite-size charge corrections, 30 runs: 1 to 5 s each on 4 vCPUs, summing to 80 s.", "Its runs, timed or not, include those on the perfect crystal, and the semilocal search for the defect's structures."]}}